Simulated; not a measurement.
{"material": "amorphous SiO₂/largely crystalline HfO₂ with an oxide layer of Sm, at 10.9×10¹⁴ cations/cm²", "family": "thinner and thicker dipole layers between amorphous silica and largely crystalline hafnia", "design": {"dopant": "Sm", "codopant": null, "share": 50, "cations": 12}, "added_cations_1e14_per_cm2": {"Sm": 10.88}, "method": "Learned potentials made this structure. NEP89 quenched the two films, and PET-MAD relaxed them, and then, with every mass set to 25 u, melted the middle of the stack at 5000 K, held it at 3200 K for 4.5 ps, cooled it to 1400 K in 9 ps and then to 100 K, and relaxed it. r²SCAN in our DFT code at 500 eV (PAW, Γ point, dipole correction) then relaxed it for up to 12 steps, towards 0.12 eV/Å. Atoms tagged 0 stayed where the potentials put them, and those tagged 2 moved as one body. The undoped stacks' and crystalline oxides' values were calculated beforehand in our DFT code, with the same PAW files. A threshold shift is the vacuum step of a blank, which is the same stack with a layer of HfO₂, less this stack's. The learned potential is poor for open 4f shells, so it melted Y in place of Sm, and only the DFT relaxation tells the two apart. There Sm is trivalent, with its 4f electrons held in the core, so their levels are left out of the gap. The blank's layer has as many cations as this one. What HSE06 adds to the blank is taken from a blank with eight. No cell was tested for whether bonds still join the silica to the hafnia.", "check_against_measurements": "At this dose the method failed its check. With La, Al and Y, mean shifts from the blank were 0.37 V off, where predicting no shift gives 0.29, though the three came out in the measured order. From the stack with no layer, which wasn't the check's zero, they were 0.20 V off. The measured values were interpolated or scaled from other doses, and the other elements and quantities are unchecked at this one. No measured shift was compared for Sm.", "limits": "There is no silicon channel, gate metal or fixed charge, and the layer was put at the interface by hand. The potentials have no explicit long-range electrostatics. PET-MAD's energies favour large dipoles more than r²SCAN's do, so it probably exaggerates differences between layers. The slab's free faces can set its gap. The melt's height is fixed by an assumed volume for each oxide, which the added thickness mostly repeats.", "note": "This is one small glass. Its step scatters from glass to glass by 0.6 to 1.2 V, depending on the layer, so only the mean of many is a prediction. A state's shares are as our DFT code divides it among the atoms, and another division would give other shares.", "caution": "Some of these results are doubtful; see the notes after them.", "zero_of_the_shifts": "The blank only adds HfO₂ to HfO₂, which should shift nothing, yet its vacuum step lies 0.41 ± 0.05 V from that of the stack with no layer, for an unknown cause. So the zero of these shifts is unsure by about that much, and those from the blank were mostly more negative than the measured ones.", "threshold_shift_of_all_cells_V": {"mean": -0.687, "standard_error": 0.083, "cells": 125, "mean_from_the_stack_with_no_layer": -0.275}, "r2SCAN": {"vacuum_step_hafnia_less_silica_eV": -0.763, "slab_gap_eV": 3.898, "highest_filled_state_shares": {"O": 0.95, "Si": 0.0, "Hf": 0.04, "Sm": 0.01}, "lowest_empty_state_shares": {"O": 0.45, "Si": 0.0, "Hf": 0.44, "Sm": 0.11}, "threshold_shift_V": -0.91, "largest_force_left_eV_per_angstrom": 0.298, "dopants": {"Sm": {"effective_coordination_number": 5.25, "oxygen_bond_angstrom": 2.322, "share_of_its_oxygens_on_Si": 0.29, "share_of_its_oxygens_on_Hf": 0.68}}, "Si_O_Si_bridges": 43, "oxygens_on_one_Si": 10, "O_O_bonds": 0}, "structure_from_the_learned_potentials": {"cell_angstrom": [10.5, 10.5, 31.0], "elements": "O O O O O Si Si O Si Si Si Si O O O O O O Si O O O Si O Si Si O Si Si O O O O O O Si O O O O Si O O O O Si Si Si O O O Si Si Si O O O O O O O Si O O O Si O O Si Si O O Hf O O O Hf Hf O O O O Hf O O Hf O O Hf O Hf O O O Hf O O O O O Hf Hf O O O O O O O Hf O O O O O O O Hf Hf Hf Hf O O O O O Hf O O Hf Hf O O Hf Hf O O Hf Hf O Hf Hf O O O Sm O O O O Sm O O O Sm O Sm Sm O O O O O Sm Sm Sm Sm O O O Sm Sm Sm O", "tags": "000111011101001011000011101100111010001100010100101011000010011110001111122112112121112111222211122221122222211211121122211122222212112112111221111111111111111111111111111111", "positions_angstrom": [[0.65, 7.372, 8.74], [7.923, 1.244, 8.969], [8.606, 9.774, 5.956], [4.2, 3.279, 13.058], [2.851, 9.507, 10.506], [8.034, 6.635, 10.067], [7.054, 9.508, 6.398], [6.691, 6.305, 10.871], [8.255, 2.833, 9.358], [6.277, 4.743, 11.126], [3.577, 5.791, 7.331], [3.516, 8.361, 11.415], [9.646, 9.429, 8.263], [1.666, 3.479, 5.404], [8.76, 8.066, 10.186], [0.365, 2.667, 7.502], [9.54, 4.388, 13.078], [3.36, 6.877, 10.825], [6.63, 6.561, 7.134], [2.725, 1.775, 7.025], [2.504, 6.864, 6.731], [7.392, 6.573, 8.578], [4.762, 1.881, 13.756], [1.327, 0.969, 11.632], [7.064, 6.02, 13.711], [6.426, 0.661, 8.706], [5.674, 0.419, 10.114], [9.592, 5.844, 12.425], [10.016, 9.482, 6.695], [9.395, 3.806, 5.631], [9.642, 2.844, 10.104], [9.234, 5.733, 10.797], [5.028, 8.814, 11.652], [0.58, 0.2, 6.512], [7.571, 5.111, 14.969], [1.262, 1.297, 7.515], [8.175, 3.65, 7.944], [7.003, 2.709, 5.704], [7.121, 3.591, 10.358], [4.767, 4.64, 10.558], [0.353, 3.848, 6.355], [1.536, 0.612, 8.944], [5.041, 6.431, 7.422], [4.89, 0.705, 12.616], [3.737, 4.37, 6.585], [1.92, 6.922, 13.531], [5.783, 1.675, 6.014], [3.136, 2.977, 6.02], [6.179, 2.115, 14.47], [4.432, 2.27, 5.287], [6.124, 7.185, 14.25], [7.929, 3.869, 6.357], [3.336, 5.346, 10.321], [1.55, 10.472, 10.433], [6.676, 9.743, 7.971], [6.801, 7.912, 6.229], [5.627, 1.62, 7.648], [6.175, 0.134, 5.572], [1.756, 7.414, 15.053], [0.434, 5.36, 6.972], [0.163, 8.031, 6.278], [10.136, 8.482, 9.439], [0.305, 9.374, 10.62], [6.496, 4.778, 12.751], [2.702, 8.247, 12.866], [0.928, 6.899, 7.185], [2.892, 5.455, 8.762], [7.207, 5.324, 6.247], [5.799, 10.275, 11.617], [2.845, 4.137, 12.907], [2.372, 4.4, 11.305], [2.95, 5.659, 13.491], [1.344, 0.374, 21.428], [1.51, 0.177, 23.7], [10.254, 8.282, 25.71], [9.652, 4.304, 21.451], [2.735, 4.184, 18.623], [3.257, 1.593, 24.184], [7.015, 7.734, 17.21], [10.248, 1.663, 22.04], [6.758, 0.224, 25.655], [5.776, 9.547, 21.276], [10.255, 6.842, 24.187], [5.141, 1.402, 19.478], [5.064, 6.703, 20.044], [8.564, 2.654, 21.527], [5.006, 7.956, 23.897], [8.011, 3.52, 17.041], [4.217, 8.281, 20.897], [1.709, 0.271, 16.526], [5.006, 9.43, 25.285], [8.517, 5.428, 23.701], [3.256, 0.224, 25.657], [8.503, 7.954, 23.899], [10.09, 0.077, 15.956], [1.025, 4.28, 17.111], [8.358, 2.329, 19.635], [6.752, 8.282, 25.713], [5.006, 2.708, 23.893], [6.758, 5.473, 25.656], [5.007, 4.179, 25.284], [1.275, 4.744, 21.551], [1.728, 6.154, 20.313], [10.259, 5.473, 25.66], [3.257, 5.474, 25.658], [3.257, 8.284, 25.711], [8.518, 0.176, 23.701], [1.509, 5.426, 23.701], [10.259, 0.222, 25.658], [8.327, 5.844, 21.02], [5.889, 5.217, 17.674], [8.507, 2.705, 23.898], [3.588, 6.786, 22.128], [10.169, 6.719, 21.972], [0.421, 7.856, 18.594], [1.506, 7.955, 23.9], [3.194, 2.624, 17.5], [4.741, 5.186, 21.484], [3.255, 6.844, 24.186], [6.754, 6.844, 24.187], [1.507, 9.429, 25.286], [6.856, 4.314, 21.119], [6.861, 1.592, 22.068], [1.726, 0.728, 19.582], [5.011, 0.181, 23.7], [10.258, 3.032, 25.708], [8.507, 9.428, 25.286], [6.755, 3.034, 25.71], [1.509, 2.705, 23.897], [1.509, 4.178, 25.286], [7.674, 5.499, 16.957], [3.259, 3.033, 25.71], [6.999, 6.998, 22.085], [5.11, 0.924, 21.366], [6.756, 1.595, 24.185], [4.418, 4.109, 19.74], [8.584, 7.804, 20.116], [8.51, 4.178, 25.285], [8.903, 8.069, 18.143], [3.948, 8.93, 19.033], [0.662, 7.883, 20.591], [10.258, 1.592, 24.184], [5.008, 5.429, 23.699], [3.234, 1.187, 22.01], [8.502, 5.316, 18.987], [4.81, 7.233, 17.852], [3.11, 4.147, 21.933], [9.225, 9.885, 17.61], [0.523, 9.906, 14.306], [10.084, 2.057, 16.088], [9.315, 10.101, 12.82], [10.2, 9.557, 21.337], [4.467, 9.12, 16.136], [3.545, 1.333, 14.717], [8.189, 2.924, 14.606], [9.393, 6.696, 16.731], [2.709, 9.718, 14.833], [9.85, 3.27, 18.274], [1.657, 3.377, 13.672], [3.042, 5.972, 17.719], [9.285, 1.675, 13.16], [0.534, 6.608, 12.711], [1.171, 3.624, 19.785], [1.829, 2.517, 15.76], [3.297, 0.429, 18.214], [0.161, 2.794, 11.934], [1.088, 6.493, 16.921], [8.408, 6.767, 13.078], [7.265, 10.037, 12.168], [2.26, 8.978, 21.208], [6.343, 3.396, 18.952], [6.514, 8.961, 15.338], [8.05, 9.066, 21.849], [8.399, 10.054, 14.926]]}, "structure_after_r2SCAN": {"cell_angstrom": [10.5, 10.5, 31.0], "elements": "O O O O O Si Si O Si Si Si Si O O O O O O Si O O O Si O Si Si O Si Si O O O O O O Si O O O O Si O O O O Si Si Si O O O Si Si Si O O O O O O O Si O O O Si O O Si Si O O Hf O O O Hf Hf O O O O Hf O O Hf O O Hf O Hf O O O Hf O O O O O Hf Hf O O O O O O O Hf O O O O O O O Hf Hf Hf Hf O O O O O Hf O O Hf Hf O O Hf Hf O O Hf Hf O Hf Hf O O O Sm O O O O Sm O O O Sm O Sm Sm O O O O O Sm Sm Sm Sm O O O Sm Sm Sm O", "tags": "000111011101001011000011101100111010001100010100101011000010011110001111122112112121112111222211122221122222211211121122211122222212112112111221111111111111111111111111111111", "positions_angstrom": [[0.65, 7.372, 8.74], [7.923, 1.244, 8.969], [8.606, 9.774, 5.956], [4.242, 3.247, 12.959], [2.85, 9.286, 10.22], [8.044, 6.616, 10.054], [7.054, 9.508, 6.398], [6.714, 6.246, 10.863], [8.317, 2.812, 9.328], [6.334, 4.663, 11.075], [3.577, 5.791, 7.331], [3.518, 8.252, 11.257], [9.646, 9.429, 8.263], [1.666, 3.479, 5.404], [8.761, 8.068, 10.218], [0.365, 2.667, 7.502], [9.577, 4.275, 12.934], [3.54, 6.741, 10.784], [6.63, 6.561, 7.134], [2.725, 1.775, 7.025], [2.504, 6.864, 6.731], [7.392, 6.573, 8.578], [4.657, 1.827, 13.694], [1.644, 0.805, 11.647], [7.112, 5.916, 13.639], [6.426, 0.661, 8.706], [5.705, 0.43, 10.141], [9.63, 5.734, 12.313], [10.016, 9.482, 6.695], [9.395, 3.806, 5.631], [9.759, 2.799, 9.945], [9.258, 5.691, 10.684], [4.991, 8.768, 11.54], [0.58, 0.2, 6.512], [7.618, 5.008, 14.883], [1.262, 1.297, 7.515], [8.175, 3.65, 7.944], [7.003, 2.709, 5.704], [7.223, 3.521, 10.362], [4.865, 4.507, 10.412], [0.353, 3.848, 6.355], [1.536, 0.612, 8.944], [5.041, 6.431, 7.422], [4.645, 0.598, 12.58], [3.737, 4.37, 6.585], [1.938, 6.859, 13.379], [5.783, 1.675, 6.014], [3.136, 2.977, 6.02], [6.084, 1.898, 14.394], [4.432, 2.27, 5.287], [6.127, 7.072, 14.087], [7.929, 3.869, 6.357], [3.436, 5.236, 10.261], [1.654, 10.372, 10.379], [6.676, 9.743, 7.971], [6.801, 7.912, 6.229], [5.627, 1.62, 7.648], [6.175, 0.134, 5.572], [1.738, 7.341, 14.881], [0.434, 5.36, 6.972], [0.163, 8.031, 6.278], [10.135, 8.473, 9.434], [0.324, 9.378, 10.592], [6.547, 4.657, 12.69], [2.617, 8.2, 12.645], [0.928, 6.899, 7.185], [2.892, 5.455, 8.762], [7.207, 5.324, 6.247], [5.68, 10.244, 11.631], [2.916, 4.142, 12.827], [2.462, 4.314, 11.218], [3.06, 5.674, 13.339], [0.963, 0.336, 21.274], [1.182, 0.095, 23.568], [9.927, 8.2, 25.578], [9.385, 4.209, 21.31], [2.492, 4.235, 18.591], [2.93, 1.512, 24.051], [6.84, 7.849, 17.015], [9.896, 1.588, 21.925], [6.431, 0.142, 25.522], [5.354, 9.456, 21.122], [9.928, 6.76, 24.054], [4.812, 1.293, 19.419], [4.79, 6.651, 19.895], [8.196, 2.623, 21.447], [4.678, 7.875, 23.764], [7.832, 3.368, 16.942], [3.848, 8.187, 20.682], [1.557, 0.314, 16.333], [4.679, 9.348, 25.153], [8.19, 5.346, 23.568], [2.929, 0.142, 25.524], [8.176, 7.872, 23.766], [9.974, 0.028, 15.89], [0.78, 4.27, 17.114], [8.018, 2.156, 19.59], [6.425, 8.201, 25.58], [4.679, 2.626, 23.761], [6.43, 5.391, 25.523], [4.679, 4.098, 25.151], [0.993, 4.739, 21.427], [1.424, 6.102, 20.083], [9.932, 5.391, 25.528], [2.929, 5.393, 25.526], [2.93, 8.202, 25.578], [8.19, 0.095, 23.568], [1.181, 5.345, 23.569], [9.931, 0.14, 25.526], [8.07, 5.754, 20.894], [5.737, 5.179, 17.457], [8.18, 2.624, 23.766], [3.249, 6.743, 21.98], [9.905, 6.621, 21.837], [0.172, 7.947, 18.441], [1.178, 7.873, 23.767], [3.037, 2.68, 17.493], [4.491, 5.163, 21.361], [2.928, 6.763, 24.053], [6.427, 6.762, 24.054], [1.18, 9.348, 25.153], [6.615, 4.217, 21.057], [6.532, 1.462, 21.95], [1.159, 0.769, 19.395], [4.684, 0.099, 23.568], [9.931, 2.951, 25.575], [8.18, 9.346, 25.153], [6.428, 2.952, 25.577], [1.182, 2.623, 23.764], [1.182, 4.097, 25.153], [7.576, 5.345, 16.892], [2.932, 2.951, 25.577], [6.682, 6.892, 21.941], [4.755, 0.834, 21.3], [6.428, 1.514, 24.052], [4.198, 4.09, 19.654], [8.353, 7.694, 19.949], [8.183, 4.097, 25.152], [8.626, 8.117, 17.994], [3.6, 8.841, 18.824], [0.327, 7.832, 20.423], [9.931, 1.51, 24.051], [4.68, 5.348, 23.567], [2.863, 1.124, 21.86], [8.263, 5.142, 18.91], [4.639, 7.233, 17.572], [2.834, 4.152, 21.805], [9.025, 9.946, 17.52], [0.324, 9.65, 14.29], [9.952, 2.013, 15.962], [9.255, 9.894, 12.699], [9.878, 9.486, 21.204], [4.301, 9.079, 15.873], [3.433, 1.421, 14.673], [8.146, 2.73, 14.472], [9.141, 6.703, 16.662], [2.604, 9.769, 14.56], [9.7, 2.979, 18.289], [1.694, 3.464, 13.59], [2.858, 5.911, 17.583], [9.357, 1.528, 12.91], [0.587, 6.478, 12.537], [0.977, 3.541, 19.765], [1.684, 2.612, 15.7], [2.955, 0.413, 18.166], [0.325, 2.683, 11.796], [0.883, 6.518, 16.789], [8.466, 6.663, 12.998], [7.039, 9.97, 12.402], [1.912, 8.958, 20.984], [6.064, 3.235, 18.755], [6.372, 9.059, 15.005], [7.678, 9.047, 21.7], [8.3, 10.268, 14.831]]}, "notes_on_the_results": {"known_limit": "Where our DFT code holds a lanthanide's 4f shell in the core, it uses pslibrary's PAW files with an added f projector. That projector was set by agreement with VASP, so a repeat in VASP isn't wholly independent. "}, "run_times": ["melt and quench of 2 cells with the learned potential PET-MAD, 64 runs (174 atoms): 2,109 to 6,602 s each on 4 vCPUs (AMD EPYC, Intel Xeon).", "r²SCAN relaxation in our DFT code, 126 runs (174 atoms): 210 to 1,578 s each on 16 vCPUs (AMD EPYC, Intel Xeon).", "HSE06 single point in our DFT code, 4 runs (174 atoms): 785 to 1,140 s each on 16 vCPUs (AMD EPYC, Intel Xeon)."]}